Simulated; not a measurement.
{"film": "amorphous In–Ga oxide (In:Ga = 1:2)", "defect": "one added H", "method": "Plane-wave PAW DFT in VASP 6.6.1, with the potentials In_d, Ga_d_GW, Zn, O and H, at 450 eV, in a periodic amorphous cell of about 72 metal atoms, made self-consistent at the one k-point (¼, ¼, ¼). Each run begins with a rough one in PBEsol, which in a charged cell gives a BRMIX warning, as it starts from neutral atoms. Every run is a single point at a structure that r²SCAN relaxed in our DFT code, in a cell that a learned potential had quenched. A defect's structure is a minimum from a search about one site. It needn't be the lowest there, nor its charge the stable one. The cell has one defect for about 100 O, and a uniform background cancels any charge. Its O are matched to the perfect film's by the least movement, which also names any vacant site, and a distance from the defect is from the nearest of that site and its H. r²SCAN and LAK are meta-GGAs, and HSE06 is a screened hybrid. A quadrupole coupling, as NMR sees it, is C_Q = eQV_zz/h, where V_zz is the largest principal value in size of the electric field gradient at the nucleus, with the atoms at rest and no spin. η is that tensor's asymmetry, from 0 to 1, and near 1 the sign of C_Q means little. Q is 2.85783 for ²H, −25.58 for ¹⁷O, 772 for ¹¹⁵In, 107 for ⁷¹Ga and 122 for ⁶⁷Zn, in mb (Pyykkö, Mol. Phys. 116, 1328, 2018), the last good to 8%. The cores are frozen, so their polarisation is left out. The atoms described are any H, any hydroxyl's O, the nearest metal to any H on metal and, where electrons are trapped, the nearby metal or pair of metals whose spheres gain most s electrons in r²SCAN. Beside an H, those must also match the metals that hold the electrons in our DFT code. If that leaves no O or no metal, the most changed one is added, which is that within 4 Å whose 1s level the defect moves most, up or down. In, Ga and Zn count as bonded to O within 2.65, 2.35 and 2.5 Å, and to H within 2.45, 2.2 and 2.25, and H to O within 1.3.", "film's_making": "The film is modelled by 8 cubic, periodic and stoichiometric cells of 180 atoms, with no surface and no hydrogen of their own. A learned potential cooled each from a melt, at 10 K/ps from 1,900 to 700 K, at no pressure. r²SCAN relaxed the cells to zero pressure, though a cube keeps a shear stress of about 1 GPa, and aged them: it put a vacancy (neutral, and +2) or a proton at each O, or a hydride beside each metal atom, relaxed, undid that and relaxed again, and kept any form that was over 0.04 eV lower with no O–O or metal–metal bond. A wider search can still find lower ones. A sputtered or ALD film isn't made so, and its structure may differ.", "known_errors": "Against PySCF's r²SCAN with all electrons in 11 small molecules, the gradients at In, Ga and Zn were on average 10 to 12% too small with the usual potentials, and 2 to 4% with semicore ones, which free the next s and p shells. With either they were about 4% too small at O, and 3% too large at H. In four cells of amorphous InGaZnO₄, semicore potentials raised In's by 10%, Ga's by 9% and Zn's by 4%. No value here is corrected for that. In five defects' cells with the usual potentials, a cutoff of 600 eV or four k-points moved an element's in r²SCAN by under 1% on average. No larger cell was tried, and no second code has repeated a film.", "lab_check": "Against seven measured couplings of Zn, Ga and O in crystalline oxides and hydroxides, r²SCAN's median miss was 20%, which misses our bar of 15%, LAK's 20% and HSE06's 18%. r²SCAN's were 20 to 26% too small at three Ga, 43% at the one Zn, and up to 17% too large at three O. With semicore potentials, which we tried afterwards, its median miss was 18%. We found none at In or H, or in a film.", "series": "Quadrupole couplings: added H atoms in amorphous In–Ga oxide (In:Ga = 1:2)", "cell": {"name": "cell 3, site 121", "atoms_with_no_defect": "In24 Ga48 O108", "side_Å": 12.97, "film's_density_g/cm³": 5.82}, "charge": "−1", "hydrogen_is": "a hydroxyl", "atoms_within_4_Å_of_the_defect_or_described_below,_by_their_numbers_in_this_cell,_xyz_in_Å": "H 180: 0.00 0.00 0.00; O 160: 0.71 0.60 -0.31; O 136: -1.56 -0.95 0.03; O 112: 0.46 -0.77 2.15; Ga 46: -0.23 2.30 -0.48; Ga 50: -0.70 -2.12 -1.29; In 16: 2.33 0.23 1.15; O 119: -1.15 1.99 1.27; Ga 31: -0.79 0.55 2.56; O 116: -1.16 1.55 -1.98; O 121: 0.30 -2.90 0.09; In 13: -2.69 0.12 -1.41; Ga 48: -0.06 -2.50 1.83; O 165: 1.01 -2.16 -2.34; O 84: -1.75 -1.23 -2.66; Ga 44: 2.14 -0.75 -2.60; O 114: 2.93 -1.73 0.63; O 141: 3.26 0.14 -1.47; O 88: 1.31 3.12 -1.32; Ga 28: -3.00 -1.63 1.29; O 148: -2.40 -0.42 2.79; O 152: 1.49 0.80 -3.52; Ga 41: -0.26 1.65 -3.56; In 14: 1.98 2.19 3.09", "about_this_form": ["Its H is bonded as at charge +1, and metals nearby trap the two further electrons. Except in Ga-rich films with no In, such forms nearly always lie over their site's form at +1 in HSE06, even with the Fermi level at the conduction edge."], "nuclei": [{"nucleus": "²H of atom 180", "is": "a hydroxyl's H", "neighbours_(and_how_many_O_each_metal_has)": "nearest O at 0.985 and 1.82 Å; its O has Ga at 1.95 Å (5 O), In at 2.21 Å (5 O)", "C_Q_MHz": {"r²SCAN": 0.231, "LAK": 0.229, "HSE06": 0.232}, "η": {"r²SCAN": 0.05, "LAK": 0.05, "HSE06": 0.05}}, {"nucleus": "¹⁷O of atom 160", "is": "a hydroxyl's O", "neighbours_(and_how_many_O_each_metal_has)": "Ga at 1.95 Å (5 O), In at 2.21 Å (5 O); H at 0.985 Å", "from_the_defect_Å": 0.98, "in_the_perfect_film": "Ga at 1.99 Å (5 O), In at 2.09 Å (6 O), In at 2.14 Å (5 O)", "moved_from_there_Å": 1.99, "in_the_perfect_film_in_r²SCAN": {"C_Q_MHz": 6.01, "η": 0.72}, "C_Q_MHz": {"r²SCAN": 5.16, "LAK": -5.26, "HSE06": 5.31}, "η": {"r²SCAN": 0.92, "LAK": 0.97, "HSE06": 0.88}}, {"nucleus": "¹¹⁵In of atom 14", "is": "a metal with a share of the trapped electrons", "neighbours": "O at 2.05, 2.16, 2.40 and 2.50 Å; nearest metal In at 2.78 Å", "from_the_defect_Å": 4.28, "in_the_perfect_film": "O at 2.04, 2.11, 2.14, 2.25 and 2.26 Å; nearest metal Ga at 3.02 Å", "moved_from_there_Å": 0.16, "s_electrons_gained_in_r²SCAN": 0.22, "in_the_perfect_film_in_r²SCAN": {"C_Q_MHz": -169, "η": 0.58}, "C_Q_MHz": {"r²SCAN": -476, "LAK": -489, "HSE06": -502}, "η": {"r²SCAN": 0.42, "LAK": 0.41, "HSE06": 0.41}}, {"nucleus": "¹¹⁵In of atom 16", "is": "a metal with a share of the trapped electrons", "neighbours": "O at 2.12, 2.21, 2.23, 2.34 and 2.41 Å; nearest metal In at 2.78 Å", "from_the_defect_Å": 2.61, "in_the_perfect_film": "O at 2.07, 2.09, 2.14, 2.22, 2.26 and 2.50 Å; nearest metal In at 3.15 Å", "moved_from_there_Å": 0.35, "s_electrons_gained_in_r²SCAN": 0.07, "in_the_perfect_film_in_r²SCAN": {"C_Q_MHz": -262, "η": 0.58}, "C_Q_MHz": {"r²SCAN": 283, "LAK": 288, "HSE06": 297}, "η": {"r²SCAN": 0.76, "LAK": 0.83, "HSE06": 0.78}}], "other_atoms_within_4_Å": {"columns": "the atom (and its neighbours), its distance from the defect in Å, C_Q in MHz in the perfect film in r²SCAN, the same here in r²SCAN, LAK and HSE06, and η here in r²SCAN", "rows": ["O 136 (InGa2) 1.82 3.77 3.24 3.09 3.34 0.67", "O 112 (InGa2) 2.32 5.44 5.10 4.77 5.27 0.61", "Ga 46 (5 O) 2.36 13.5 10.8 10.9 11.3 0.77", "Ga 50 (5 O) 2.58 26.3 24.2 24.4 24.9 0.53", "O 119 (Ga3) 2.62 5.53 6.42 6.07 6.66 0.37", "Ga 31 (4 O) 2.73 -12.8 12.0 12.0 12.4 0.61", "O 116 (InGa3, was InGa2) 2.77 4.47 -4.17 -4.04 -4.24 0.84", "O 121 (InGa2) 2.92 4.32 4.81 4.47 5.03 0.46", "In 13 (5 O) 3.04 -285 -335 -331 -355 0.92", "Ga 48 (4 O) 3.10 20.2 15.5 15.5 15.8 0.55", "O 165 (InGa3, was Ga3) 3.34 4.86 4.56 4.33 4.70 0.53", "O 84 (InGa2) 3.41 3.38 2.40 2.19 2.54 0.51", "Ga 44 (4 O) 3.45 17.5 -21.1 -21.2 -22.1 0.22", "O 114 (In2Ga) 3.46 4.34 4.54 4.23 4.80 0.13", "O 141 (In2Ga) 3.58 4.35 2.66 2.59 2.69 0.79", "O 88 (In3Ga) 3.63 -2.29 -2.60 -2.58 -2.58 0.50", "Ga 28 (6 O) 3.65 8.7 8.1 8.1 8.4 0.91", "O 148 (Ga3) 3.70 5.98 6.12 5.78 6.32 0.22", "O 152 (InGa3) 3.90 2.62 2.56 2.46 2.62 0.67", "Ga 41 (4 O) 3.93 22.1 18.9 19.1 19.7 0.22"]}, "run_times": ["r²SCAN ground state, with core levels and field gradients, in VASP, 2 runs (180 to 181 atoms): 894 to 1,068 s each on 16 vCPUs (AMD EPYC, Intel Xeon).", "LAK ground state, with core levels and field gradients, in VASP (181 atoms): 744 s on 16 vCPUs (AMD EPYC).", "HSE06 ground state, with core levels and field gradients, in VASP (181 atoms): 4,226 s on 16 vCPUs (Intel Xeon)."]}